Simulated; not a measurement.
{"formula": "WSe2", "space_group": "P6_3/mmc", "property": "point defect", "of": {"defect": "As on Se's site"}, "method": {"name": "HSE06 supercell at one k-point, with the atoms relaxed from where r²SCAN+rVV10 left them after a search in PBEsol, and corrected for its size, with r²SCAN+rVV10's changes of energy in a larger supercell of 114 atoms", "program": "VASP 6.6.1, with our DFT code for the band gap and the permittivities, and pydefect 0.10.1 for the correction", "known_error": "Only two deep acceptors' levels were checked, which were 0.06 and 0.13 eV deeper than measured; those tests had no larger supercell and no relaxation in the hybrid."}, "notes": ["Charges from +1 to −1 were calculated, in a supercell of 54 atoms whose images lie 9.9 Å apart. There, at one mean-value k-point, away from Γ, VASP relaxed nine defect structures with PBEsol, and then, with r²SCAN+rVV10, the best at each charge that the defect held. A relaxation stops, often at its first step in the second functional, once it is predicted to gain under 4 meV more in the first or 8 meV in the second, and that gain is counted. One that runs out of steps may have up to 50 meV left. The size correction (after Kumagai and Oba) uses a static permittivity of 6.4 to 14.6 by axis.", "Only the nearest neighbours are listed, so longer bonds may be left out.", "The remaining notes are on the crystal's structure and ground state.", "The gap in r²SCAN+rVV10 is typically 20 to 30% too narrow, by our tests."], "caution": "Some of these results are doubtful; see the notes after them.", "values": {"host_band_gap_eV": 1.52, "stable_charges": [0, -1], "transition_levels": [{"charges": "0/-1", "above_valence_band_eV": null, "below_conduction_band_eV": null}]}, "structure": {"cell": {"a": 3.3, "c": 13.149}, "sites": [["W", "2c", "1/3", "2/3", 0.25], ["Se", "4f", "1/3", "2/3", 0.6233]], "relaxed_in": "r²SCAN+rVV10", "starting_structure": "a measured one from the Crystallography Open Database"}, "ground_state": {"method": "r²SCAN+rVV10", "program": "our DFT code", "energy_above_hull_meV_per_atom": 0, "magnetic_order": "none"}, "notes_on_the_results": {"notes": ["VASP then relaxed the perfect cell and three of the defect's structures in HSE06, on the same lattice but without dispersion forces. The perfect cell's atoms moved by up to 0.02 Å, which gained 0.13 eV, and the defect's structures were given the same moves beforehand. The valence-band top is the perfect cell's highest level, moved by r²SCAN's step from its k-point to the true top. The gap of 1.52 eV is HSE06's by our DFT code on r²SCAN's structure, plus the 0.02 eV by which relaxing widened it at the cell's k-point. These values leave out spin–orbit coupling, which narrows the ground state's gap by 0.08 eV.", "A carrier is widely spread in the hybrid. In so small a cell its exchange with itself and the size correction then make its level too deep, so that isn't settled. In our tests such acceptors came out 0.15 to 0.35 eV deeper than measured.", "With r²SCAN+rVV10, VASP also relaxed the states that are stable or nearly so in a larger supercell, of 114 atoms whose images lie 14.4 Å apart, and corrected them likewise. That changed their energies by +0.02 eV at +1, +0.01 eV at 0 and −0.03 eV at −1. HSE06 wasn't run in that cell, and its energies at those charges are given the same changes.", "As the Fermi level rises through the gap, the defect's charge goes from 0 to −1. (0/−1) isn't settled, and came out 0.20 eV above the valence-band top and 1.32 eV below the conduction-band bottom. No positive state was found to be stable in the gap (though the crossing (+1/0) lies only 0.08 eV inside the valence band).", "Counting from the valence-band top, the study from r²SCAN+rVV10's energies, in HSE06's gap of 1.50 eV on r²SCAN's structure, has (0/−1) shallow, about 0.093 eV from the valence-band top by a hydrogen-like model.", "At a charge of −1, it has 3 W at 2.54 Å, where Se had 3 W at 2.52 Å. At a charge of 0, with one unpaired electron, it has 3 W at 2.52 Å, where Se had 3 W at 2.52 Å.", "The defect's own relaxation in HSE06 gained 0.01 eV at +1, 0.00 eV at 0 and 0.00 eV at −1. At a charge of 0 a carrier has a wide orbital, which in so small a cell gains up to 0.12 eV too much by exchange with itself, so it may be bound that much less.", "The following capture's numbers are only for information, and aren't settled, since its level isn't. At a charge of 0 the defect can capture an electron from the conduction-band bottom, which frees 1.32 eV. The atoms then move, by 1.0 amu^½ Å in mass-weighted distance, and give 0.02 eV to phonons, so the emission peaks at 1.30 eV. They relax too little within the cell for the phonons' energy to be told from noise, but by a classical estimate the band is 0.07 eV wide at half its height at 300 K. As it came, that energy is 31 meV, for a Huang–Rhys factor of 0.6, which is only for information. The two states' parabolas cross 24.4 eV up, which is the classical barrier to capture without light. Any error in HSE06's gap passes into these energies."]}, "run_times": {"this_property": ["Our DFT code, r²SCAN single point, 2 runs (6 atoms): 4 s (363 k-points) and 6 s (98 k-points) on 4 vCPUs.", "Our DFT code, r²SCAN single point with band energies, 3 runs (6 atoms): from 4 s (98 k-points, bands at 27 k-points) to 15 s (243 k-points, bands at 4 k-points) on 4 vCPUs, summing to 28 s.", "Our DFT code, HSE06 single point with band energies (6 atoms, 128 k-points, bands at 3 k-points): 21 s on 16 vCPUs (AMD EPYC).", "Our DFT code, r²SCAN DFPT Γ-point phonons, permittivity and Born charges with their ground state (6 atoms, 128 k-points, 128-point k-mesh for the density and further k-points of its own for the field's response): 44 s on 4 vCPUs (AMD EPYC 9R45).", "pydefect, finite-size charge corrections, 15 runs: 2 to 4 s each on 4 vCPUs, summing to 33 s.", "Its runs, timed or not, include those on the perfect crystal, and the semilocal search for the defect's structures."]}}